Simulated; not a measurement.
{"formula": "Co2FeF6", "space_group": "C2/m", "property": "effective masses", "method": {"name": "r²SCAN+U without spin–orbit coupling or phonons, as the bare bands' conductivity masses, averaged over each edge's carriers at 300 K", "program": "The DFT code and BoltzTraP2 26.3.1"}, "notes": ["A carrier's mass is the harmonic mean over directions.", "The distance to the next band is the least at one k-point, among the states within 0.1 eV of the edge.", "A density-of-states mass is that of one band with both spins which would hold as many carriers.", "The moments are held in their order, which a real crystal may have lost at 300 K. Another order, even of nearly the same energy, can halve or double a heavy mass.", "Values are capped at 50 mₑ. A heavier mass is only rough, and the interpolation's noise can make it far too light.", "These masses can depend strongly on the U, and with the same U two codes differed by a quarter in one of our tests. Real carriers in such a crystal may hop as small polarons, which are left out.", "The remaining notes are on the crystal's structure and ground state.", "In our tests on five chlorides and bromides, the gap in r²SCAN with a U was up to 1.5 eV too narrow. We have tested no fluoride, whose gap may be several eV too narrow.", "r²SCAN+U can choose the wrong magnetic order, or give one to a crystal that really has none.", "With a U, an order of the d orbitals can distort a crystal far more than it really does."], "caution": "Some of these results are doubtful; see the notes after them.", "structure": {"cell": {"a": 5.183, "b": 9.129, "c": 4.455, "beta": 90.89}, "sites": [["Co", "4g", 0, 0.3331, 0], ["Fe", "2c", 0, 0, 0.5], ["F", "4i", 0.3282, 0, 0.7591], ["F", "8j", 0.1704, 0.1679, 0.239]], "relaxed_in": "r²SCAN+U (U = 2.3 eV on Co and 2.5 eV on Fe)", "starting_structure": "a calculated one from the Alexandria database"}, "values": {"electron_mass_mₑ": 46, "electron_masses_by_direction_mₑ": {"along c": 21, "along b": "over 50", "along a": "over 50"}, "electron_density_of_states_mass_mₑ": 18, "effective_density_of_conduction_states_at_300_K_per_cm3": 1.9e+21, "conduction_bottom_at": "Γ", "distance_to_the_next_conduction_band_of_its_spin_eV": 0.0, "distance_to_the_conduction_bottom_of_the_other_spin_eV": 0.29, "hole_mass_mₑ": 27, "hole_masses_by_direction_mₑ": {"along [10−1]": 19, "along b": 20, "at 8° from [101]": "over 50"}, "hole_density_of_states_mass_mₑ": 16, "effective_density_of_valence_states_at_300_K_per_cm3": 1.5e+21, "valence_top_at": "Γ", "distance_to_the_next_valence_band_of_its_spin_eV": 1.94, "distance_to_the_valence_top_of_the_other_spin_eV": 1.2}, "ground_state": {"method": "r²SCAN+U", "program": "dft", "energy_above_hull_meV_per_atom": 31, "magnetic_order": "ferrimagnetic"}, "notes_on_the_results": {"notes": ["Electrons, whose edge lies at Γ: 20.6 mₑ along c, 110 along b and 130 along a, with a harmonic mean of 45.9. Their density-of-states mass, that of one band with both spins which would hold as many carriers as all their valleys do, is 18.1 mₑ. At the edge's own wavevector, the next band of its spin lies 0.03 eV higher. Among the states within 0.1 eV of the edge, that vertical distance falls to zero. The other spin's edge lies about 0.29 eV higher.", "Holes, whose edge lies at Γ: 19.4 mₑ along [10−1], 20.3 along b and 120 at 8° from [101], with a harmonic mean of 27.5. Their density-of-states mass, that of one band with both spins which would hold as many carriers as all their valleys do, is 15.6 mₑ. At the edge's own wavevector, the next band of its spin lies 2.50 eV lower. Among the states within 0.1 eV of the edge, that vertical distance falls to about 1.94 eV. The other spin's edge lies about 1.20 eV lower.", "The remaining notes are on the crystal's structure and ground state.", "The crystal's relaxation began in space group P-31m with 9 atoms in the primitive cell, and didn't keep that symmetry.", "Another structure of this formula, one built by analogy with a form of Ag₂FeF₆, in space group P4_2/mnm, lies 29 meV per atom below the crystal."], "on_the_method": {"known_error": "We have no test on magnets or on bands as narrow as its electrons' and holes', whose masses depend strongly on the functional and the U, and whose real carriers often hop as small polarons."}}, "run_times": {"this_property": ["r²SCAN+U single point with band energies, 5 runs (9 atoms, 336 k-points, spin-polarised): from 9 s (bands at 1 k-point) to 36 s (bands at 320 k-points) on 16 vCPUs (Intel Xeon), summing to 1.7 min.", "BoltzTraP2, band interpolation and Boltzmann transport (9 atoms, 5 bands, 192 irreducible k-points): 5 s on 4 vCPUs (AMD EPYC).", "Together these used 28 vCPU-minutes."]}}